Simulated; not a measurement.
{"formula": "Sr5In3", "space_group": "I4/mcm", "property": "surface energy and work function", "of": {"face": "(1 1 2)", "termination": "half a plane of Sr, with Sr at 0.71 Å beneath it as cut"}, "method": {"name": "r²SCAN on a slab", "program": "dft", "known_error": "In our r²SCAN tests on four faces of Fe and Ni, work functions were 0.25 to 1.0 eV too low, and Fe's mean surface energy matched measurement; other magnets' are untested."}, "notes": ["Those differ slightly, which adds to the error of any difference between the runs, and can by itself fail a check.", "The slab was started in the crystal's magnetic order, and no other was tried at the face.", "The surface stress is rough: in our test on one face of a metal, it went from 0.8 to 1.9 N/m with the mesh and the thickness.", "The cut leaves half of one plane on each side, and a face that ends in a whole plane can have very different values.", "The cut breaks 12.5 Sr–In (3.53 to 4.13 Å) and 9.4 Sr–Sr (3.92 to 4.40 Å) bonds per nm², for the two new faces together.", "The slab is bare and stoichiometric. A learned potential (PET-OMat) chose its cut and starting positions, from which r²SCAN relaxed it. A reconstruction may have been missed, and no other thickness was tried."], "caution": "The crystal's structure or ground state is in some doubt; see the notes after the results.", "structure": {"cell": {"a": 8.778, "c": 16.511}, "sites": [["Sr", "4c", 0, 0, 0], ["Sr", "16l", 0.1772, 0.6772, 0.1446], ["In", "4a", 0, 0, 0.25], ["In", "8h", 0.3865, 0.8865, 0]], "relaxed_in": "r²SCAN", "starting_structure": "a measured one from the Crystallography Open Database", "slab": {"atoms": 48, "thickness_A": 14.9, "surface_cell": {"a": 10.33, "b": 12.41, "gamma": 90.0}}}, "values": {"surface_energy_J_per_m2": 0.49, "work_function_eV": 2.49, "tensile_surface_stress_averaged_over_directions_N_per_m": 0.4, "outer_atoms_move_out_from_slab_middle_A": {"Sr": -0.32}}, "ground_state": {"method": "r²SCAN", "program": "dft", "energy_above_hull_meV_per_atom": 9, "magnetic_order": "ferromagnetic", "kind_of_order_is_decided_in_this_method": false}, "notes_on_the_results": {"notes": ["Another cut of this face gives 0.5 J/m², as the mean of its two sides.", "The remaining notes are on the crystal's structure and ground state.", "The magnetic order is undecided, since a rougher run with opposed spins, which are slight within the atomic spheres, ended near or below parallel spins and wasn't followed up. DFT often gives a metal weak moments that the real one lacks, so this one's may not be real."]}, "run_times": {"this_property": ["The learned potential PET-OMat, first guess at the structure, which DFT may not use (16 atoms): 13 s on 4 vCPUs (AMD EPYC).", "The learned potential PET-OMat, screening and relaxations of candidate slabs, 3 runs (at most 96 atoms): from 61 s (1 face) to 7.1 min (14 faces) on 16 vCPUs, summing to 9.7 min.", "r²SCAN relaxation in a fixed cell, 5 runs (spin-polarised, cell with vacuum): from 2.7 min (32 atoms, 25 k-points, 5 steps) to 22 min (32 atoms, 20 k-points, 7 steps) on 16 vCPUs (AMD EPYC), summing to 54 min.", "r²SCAN relaxation in a fixed cell (64 atoms, 12 k-points, spin-polarised, cell with vacuum, 8 steps): 18 min on 32 vCPUs (AMD EPYC).", "r²SCAN single point, 7 runs (spin-polarised): from 2.2 min (32 atoms, 49 k-points, cell with vacuum) to 17 min (32 atoms, 42 k-points, cell with vacuum) on 16 vCPUs (AMD EPYC), summing to 43 min.", "r²SCAN single point (64 atoms, 24 k-points, spin-polarised, cell with vacuum): 12 min on 32 vCPUs (AMD EPYC).", "r²SCAN single point, with its SCF unconverged (48 atoms, 30 k-points, spin-polarised, cell with vacuum): 2.6 h on 16 vCPUs (AMD EPYC).", "r²SCAN single point (48 atoms, 30 k-points, spin-polarised, cell with vacuum): 68 min on 32 vCPUs (AMD EPYC).", "r²SCAN single point (48 atoms, 30 k-points, spin-polarised, cell with vacuum): 3.5 h on 16 vCPUs (AMD EPYC).", "Together these used 178 vCPU-hours.", "These runs were for 6 cuts of its faces together."]}}